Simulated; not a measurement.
{"material": "amorphous Zn₅₈Sn₃₁Mg₁₁ oxide", "nominal_atomic_percent": {"Mg": 4.76, "O": 56.71, "Sn": 13.42, "Zn": 25.11}, "how_its_cells_were_made": "The learned potential PET-MAD-S 1.6 cooled 6 melts of about 100 atoms (starting temperature 3100 to 4100 K) at 69 to 90 K/ps, with its pressure corrected to DFT's, to 45% of their starting temperature, and then to 300 K in a few ps. VASP, in r²SCAN+rVV10 without spin, then relaxed each glass's atoms and volume at 0 K. Springs kept the hot anions from pairing. So fast a quench leaves more disorder than a real glass has, and the composition may really crystallise or unmix.", "cell": "Number 3 of 6. One cell's values scatter about the glass's.", "atoms_in_the_cell": {"Mg": 5, "O": 56, "Sn": 13, "Zn": 25}, "structure": {"method": "A learned potential's quench, last relaxed in r²SCAN+rVV10 by our DFT code.", "cubic_cell_side_angstrom": 10.707, "positions_angstrom": {"Mg": [[0.11, 4.44, 4.84], [8.19, 2.52, 0.99], [2.95, 4.42, 2.58], [2.89, 1.28, 2.04], [8.02, 2.58, 4.82]], "O": [[4.55, 4.15, 6.43], [9.35, 1.02, 5.36], [9.36, 6.5, 2.59], [8.65, 1.65, 9.96], [5.96, 9.73, 6.55], [6.61, 6.72, 0.12], [3.66, 6.22, 3.3], [1.49, 10.65, 6.07], [8.21, 8.38, 5.93], [3.69, 10.15, 8.32], [2.63, 0.15, 0.5], [3.75, 8.89, 4.64], [9.98, 2.76, 7.99], [7.7, 3.72, 6.41], [1.24, 0.68, 3.32], [1.2, 8.35, 2.13], [2.29, 2.7, 8.74], [9.56, 5.98, 5.54], [8.29, 4.36, 1.38], [9.42, 10.3, 7.64], [10.17, 6.11, 0.29], [6.37, 1.88, 0.94], [4.42, 0.52, 3.04], [4.25, 8.17, 1.04], [1.06, 5.02, 3.16], [1.3, 5.1, 8.91], [6.39, 3.18, 3.84], [6.88, 6.21, 3.98], [8.8, 0.86, 1.9], [6.87, 3.85, 9.48], [2.46, 5.56, 0.94], [4.72, 1.79, 9.22], [0.77, 0.57, 8.91], [9.31, 9.03, 3.36], [1.52, 5.13, 6.02], [4.26, 4.57, 9.51], [1.59, 8.41, 9.8], [6.77, 9.89, 9.43], [7.1, 1.19, 7.38], [9.62, 9.21, 10.66], [4.14, 1.23, 5.72], [0.44, 3.32, 0.56], [3.08, 2.84, 3.72], [2.54, 7.41, 7.1], [0.92, 7.96, 4.81], [6.26, 8.87, 3.81], [5.06, 6.65, 5.95], [5.24, 4.61, 1.52], [6.98, 9.54, 1.28], [0.94, 2.54, 5.93], [3.31, 2.84, 0.83], [4.97, 7.67, 8.98], [7.03, 6.33, 7.72], [9.65, 3.31, 3.57], [10.35, 7.49, 8.04], [6.99, 0.57, 4.49]], "Sn": [[5.08, 7.34, 4.09], [5.11, 10.36, 4.73], [2.29, 1.44, 4.93], [7.95, 10.38, 6.23], [7.93, 2.79, 8.17], [10.25, 4.73, 1.9], [10.68, 1.0, 6.97], [8.19, 10.55, 0.06], [5.83, 8.56, 10.63], [2.23, 4.13, 10.33], [5.23, 3.2, 0.02], [8.69, 7.29, 4.28], [2.78, 0.8, 9.38]], "Zn": [[8.75, 6.9, 7.28], [10.11, 8.01, 1.44], [5.88, 5.77, 9.2], [0.64, 6.73, 9.57], [3.31, 5.77, 6.37], [4.75, 3.03, 4.88], [5.89, 1.67, 2.74], [0.55, 9.48, 3.64], [6.42, 5.15, 6.21], [10.59, 2.1, 9.85], [2.32, 8.89, 5.92], [4.15, 3.2, 7.97], [0.64, 6.86, 6.46], [1.06, 3.9, 7.46], [5.54, 0.21, 8.19], [4.25, 6.26, 1.15], [10.63, 9.27, 8.96], [6.8, 4.75, 2.69], [7.72, 10.07, 3.0], [5.88, 7.91, 7.24], [1.73, 6.91, 3.35], [2.42, 8.94, 0.79], [3.14, 8.26, 8.69], [8.3, 6.09, 0.34], [10.12, 1.44, 3.26]]}}, "density": {"method": "The volume that VASP's r²SCAN+rVV10 gave after the learned potential's quench.", "known_error": "It was 4% from the measured density (root mean square) in 45 oxide glasses and dense films.", "g_per_cm3": 5.68}, "thermal_conductivity": {"method": "Calculated by the harmonic theory of Allen and Feldman, in r²SCAN+rVV10 without spin, by our plane-wave PAW DFT code. That relaxed the cell's atoms again at its volume, to 0.003 eV/Å, and found its force constants by perturbation theory, at 500 eV and Γ. They were interpolated to 4×4×4 wavevectors, with the long-ranged forces of the Born charges. A mode's diffusivity sums its couplings to the others by the heat flux, and we gave that sum's delta function a Gaussian's standard deviation of 1 meV, which is four spacings of the lower half of the modes. The modes have Bose–Einstein statistics, and the structure is frozen at every temperature. Anharmonicity, the long free paths of sound waves, any electrons' heat and a film's interfaces are left out.", "known_error": "It usually reads low, and it failed its check on films. For about 55 bulk oxide glasses at room temperature, it gave a median 0.8 of the measured value, and 0.65 to 1.1 for eight in ten. About a quarter of those were measured as diffusivities, which we multiplied by our own heat capacities. For 19 oxide and nitride films the median was 0.8 too, but that range was 0.5 to 1.6, and it predicted the changes between one laboratory's films no better than assuming none. In–Zn and In–Ga–Zn oxides read 0.45 to 0.75, and no oxide of Hf or Zr could be checked. Other temperatures are nearly unchecked, and the cold values can be much lower still, as Si₃N₄'s was at 100 K.", "at_300_k_w_per_m_k": 0.78, "along_x_y_and_z_at_300_k_w_per_m_k": [0.838, 0.793, 0.708], "by_temperature_w_per_m_k": {"100 K": 0.448, "150 K": 0.583, "200 K": 0.674, "250 K": 0.737, "300 K": 0.78, "400 K": 0.832, "500 K": 0.86, "600 K": 0.877}}, "dielectric_response": {"method": "Perturbation theory in r²SCAN+rVV10 by our DFT code, on a shifted 2×2×2 mesh, with the ions' part from the harmonic modes at Γ. One soft mode can dominate that part in a cell.", "known_error": "These weren't themselves checked against measurements. In 356 oxide cells both constants were a median 2% above those of a method in VASP, whose static constant erred by about 25% against measured oxides. That one was 1.6 to 1.8 times too high for five of nine films with much La or Zr, and only 0.4 to 0.6 of the four highest measured constants, those of Nb₂O₅, SrTa₂O₆, LaLuO₃ and a bismuth borate.", "electronic_dielectric_constant": 4.09, "static_dielectric_constant": 13.3, "mean_born_charges_e": {"Mg": 2.11, "O": -2.02, "Sn": 3.8, "Zn": 2.12}}, "run_times": ["r²SCAN+rVV10 relaxation, perturbation theory with a field and Allen–Feldman sums in our DFT code (99 atoms): 558 s on 16 vCPUs (AMD EPYC)."]}